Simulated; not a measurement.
{"formula": "V3SBr6Cl", "space_group": "Cm", "property": "band gap", "method": {"name": "HSE06, without phonons or spin–orbit coupling", "program": "dft", "known_error": "In our tests on 44 magnetic insulators of 3d metals, HSE06 missed the measured gap, mostly an edge of absorption, by 0.7 eV on average, and was usually too wide."}, "notes": ["The least direct gap is taken within one spin.", "HSE06 can hold up moments and open a false gap in a compound that is really a metal, as many with one d electron or a mixed valence are.", "Coordinates of k are in the reciprocal axes of the conventional cell.", "The remaining notes are on the crystal's structure and ground state.", "r²SCAN+U+rVV10 can choose the wrong magnetic order, or give one to a crystal that really has none.", "With a U, an order of the d orbitals can distort a crystal far more than it really does."], "values": {"band_gap_eV": 2.1, "gap_type": "indirect, but nearly direct", "valence_top_at": "Γ", "conduction_bottom_at": "zone-boundary point k = (0, 0, 0.5)", "least_direct_gap_eV": 2.12, "least_direct_gap_at": "Γ", "sizes_of_the_largest_moments_within_atomic_spheres_μB": {"V": 1.82}}, "structure": {"cell": {"a": 12.725, "b": 7.177, "c": 6.002, "beta": 90.33}, "sites": [["V", "2a", 0, 0, 0], ["V", "4b", 0.2456, 0.2382, 0.9963], ["S", "2a", 0.1634, 0, 0.7924], ["Br", "2a", 0.328, 0, 0.2564], ["Br", "2a", 0.6659, 0, 0.763], ["Br", "4b", 0.0816, 0.2459, 0.2467], ["Br", "4b", 0.4136, 0.2519, 0.7642], ["Cl", "2a", 0.8296, 0, 0.2197]], "relaxed_in": "r²SCAN+U+rVV10 (U = 1 eV on V)", "starting_structure": "a calculated one, made by putting other elements into a structure from the Materials Project or the Crystallography Open Database and relaxing it with the learned potential PET-OMat"}, "ground_state": {"method": "r²SCAN+U+rVV10", "program": "dft", "energy_above_hull_meV_per_atom": 32, "band_gap_eV": 1.0, "magnetic_order": "ferromagnetic", "kind_of_order_is_decided_in_this_method": false}, "notes_on_the_results": {"notes": ["Both edges belong to the majority spin.", "The remaining notes are on the crystal's structure and ground state.", "The crystal's relaxation began in space group P3m1 with 11 atoms in the primitive cell, and didn't keep that symmetry."]}, "run_times": {"this_property": ["HSE06 single point with band energies (11 atoms, 30 k-points, bands at 7 k-points, spin-polarised): 1.7 min on 16 vCPUs (Intel Xeon)."]}}